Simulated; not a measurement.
{"layers_of": "Ru", "formula": "Ru", "series": "Only the coverage changes.", "face": "Ru(10-11)", "about": "Part of a network of reactions for the thermal atomic layer deposition of Ru on itself. The slab was cut from the crystal at rev-vdW-DF2's lattice (a = 2.711, c = 4.276 Å), and is 6.5 Å thick, with its lowest 50% of atoms held. In rev-vdW-DF2 its surface energy is 10% above that of the lowest face that was tried, (0001). In rev-vdW-DF2's tests of this slab with Cl, CO and an adatom, a finer k-mesh than the energies' moved an energy of adsorption by up to 0.02 eV (1.0%), a wider cell (where the site was the same) by 0.008 eV (0.4%), and more held layers by 0.09 eV (4.8%), where the percentages are of those energies' mean size.", "method": "Plane-wave PAW DFT in our DFT code. rev-vdW-DF2 made the structures and vibrations, from starts that learned potentials proposed, and r²SCAN+rVV10, optB88-vdW and RPBE are single points on those structures. optB88-vdW is close kin to rev-vdW-DF2, so their agreement shows little. RPBE has no dispersion, so it binds large fragments too weakly, to the slab and to each other. A star marks what is adsorbed. Energies are electronic, with no zero-point energy unless they say so. PET-MAD ran with D3 dispersion. The slab is Ru56, with its lowest 28 atoms held, in a cell of 0.93 nm² by 22.5 Å, with a dipole correction. Its k-mesh is 2×2 shifted for structures and 3×3 for energies, which are extrapolated from a Gaussian smearing of 0.2 eV. Each energy had a search for lower electronic states. rev-vdW-DF2's also tested for a magnet, and the other methods have spin only where it found one. Each layer is the lowest that was found with every copy whole and touching the slab, and with no atom of the slab over about 1.8 Å from its site. It has to repeat with the cell, so an order that doesn't fit is missed. Copies may not come within bonding distance, of about 1.25 single bonds, except by metal, Si or B atoms, or as bare P. Nothing here tests a layer against breaking up, or against a compound of the film.", "known_errors": ["Against 9 binding energies of H, O and small molecules on Ru, Rh and Ir, derived from measurements, the mean absolute error was 0.33 eV (29% of the mean size) in rev-vdW-DF2, 0.49 (43%) in r²SCAN+rVV10, 0.33 (29%) in optB88-vdW and 0.29 (25%) in RPBE. In rev-vdW-DF2, all of them were too strong. RPBE's error is mostly that of NH₃ and two alkanes, which it binds too weakly or not at all. In rev-vdW-DF2, 7 differences between them of over 0.2 eV (0.61 on average) were 25% off, and 100% had the right sign. So rev-vdW-DF2 missed our pass mark (0.2 eV and 25%, with differences under 50% off and 85% right in sign). Trends between faces are barely tested. No measured case had a halogen, a precursor or a large ligand, or was on Mo or a compound.", "Against the 7 densest layers seen in vacuum on Ru and Rh, the mean absolute error was 0.10 of a layer (17% of the mean size) in rev-vdW-DF2, 0.14 (23%) in r²SCAN+rVV10, 0.10 (17%) in optB88-vdW and 0.08 (14%) in RPBE. Ours end where one more molecule binds by under 30 kT, partly at assumed temperatures, and Cl's and Br's were 56% and 31% too dense in rev-vdW-DF2, though slow sticking may limit the measured ones. Against 2 measured falls of binding with coverage on Ru, the mean absolute error was 0.18 eV (41% of the mean size) in rev-vdW-DF2, 0.15 (34%) in r²SCAN+rVV10, 0.18 (40%) in optB88-vdW and 0.07 (16%) in RPBE. So rev-vdW-DF2 met our pass mark (20% in the layers, and 0.2 eV and 50% in the falls). No measured case was of a large ligand, or on Mo or a compound.", "For 42 random fragments and faces, a search twice as long from another seed differed by 0.010 eV a copy on average over 216 counts (4% of their mean change with coverage), and 0.24 at worst, where no atom of the slab had moved by over 0.8 Å. Where one had, it was 0.037 eV a copy on average over 69 counts (11% of their mean change with coverage), and 0.23 at worst.", "In 54 random cases with no spin in the narrower cells, VASP's r²SCAN+rVV10 gave the changes in a copy's mean energy with coverage within 0.011 eV of this program's on average (2.4% of their mean size), and 0.05 eV at worst."], "search": "At each count the learned potential PET-MAD began 64 to 96 relaxations, of ordered and random arrangements and of changes to the lowest. Another learned potential also ranked the lowest, with short anneals. DFT relaxed up to 4 of each count, and a lower one may exist.", "reaction": "Ru(solid) → Ru*", "how_to_read": "A further copy's energy is the mean for those added since the row before. Structures have z from the clean slab's highest atom. Only the last listed copy vibrates, with everything else still, and it needn't be a typical one.", "clean_face_in_rev-vdW-DF2": {"sides_Å": [[9.76, 0.0], [-4.88, 9.49]], "repeats_of_its_smallest_cell": 7, "work_function_eV": 5.2, "highest_atoms_Å": "Ru 1.23 8.14 -2.28; Ru 1.23 5.43 -2.28; Ru 6.10 6.79 -2.28; Ru 1.23 2.72 -2.28; Ru 6.10 4.07 -2.28; Ru 1.23 0.01 -2.28; Ru 6.10 1.36 -2.28; Ru 3.48 6.78 -1.94; Ru 3.48 4.07 -1.94; Ru -1.40 5.43 -1.94; Ru 3.48 1.36 -1.94; Ru -1.40 2.72 -1.94; Ru -1.40 8.14 -1.94; Ru 8.35 0.00 -1.94; Ru 0.13 6.78 -0.28; Ru 0.13 4.07 -0.28; Ru 5.01 5.43 -0.28; Ru 0.13 1.36 -0.29; Ru 5.01 2.72 -0.28; Ru 5.01 8.14 -0.29; Ru 5.01 0.01 -0.28; Ru 2.35 8.14 0.00; Ru 2.35 5.43 0.00; Ru -2.53 6.78 0.00; Ru 2.35 2.72 0.00; Ru 7.22 4.07 0.00; Ru 2.35 0.01 0.00; Ru 7.22 1.36 0.00"}, "layers": [{"copies": 1, "per_nm²": 1.1, "each_further_copy_eV": {"rev-vdW-DF2": 0.82, "r²SCAN+rVV10": 0.86, "optB88-vdW": 0.75, "RPBE": 0.7, "range": "0.16 eV, 20% of their mean size (0.11 eV without RPBE)", "signs": "agree"}, "in_rev-vdW-DF2": {"copies_by_their_bonds": {"Ru to 4 Ru": 1}, "bonds_to_the_slab_Å": {"Ru–Ru": "2.46 to 2.51"}, "mean_bader_charge_e": -0.06, "work_function_eV": 4.82, "largest_move_of_a_slab_atom_Å": 0.11, "the_last_copy's_wavenumbers_cm-1": "92 108 203", "structure_Å": "Ru 3.79 4.07 1.49"}}, {"copies": 4, "per_nm²": 4.3, "each_further_copy_eV": {"rev-vdW-DF2": 0.52, "r²SCAN+rVV10": 0.55, "optB88-vdW": 0.49, "RPBE": 0.45, "range": "0.10 eV, 20% of their mean size (0.06 eV without RPBE)", "signs": "agree"}, "mean_of_all_copies_eV": {"rev-vdW-DF2": 0.6, "r²SCAN+rVV10": 0.63, "optB88-vdW": 0.55, "RPBE": 0.51}, "in_rev-vdW-DF2": {"copies_by_their_bonds": {"Ru to 4 Ru": 4}, "bonds_to_the_slab_Å": {"Ru–Ru": "2.50 to 2.55"}, "to_the_nearest_other_copy_Å": "2.69 to 2.70", "contacts_of_bonding_length_between_copies": {"Ru–Ru": 3}, "mean_bader_charge_e": -0.07, "work_function_eV": 4.52, "largest_move_of_a_slab_atom_Å": 0.11, "the_last_copy's_wavenumbers_cm-1": "130 159 205", "structure_Å": "Ru 3.86 4.08 1.57; Ru -1.02 2.71 1.56; Ru 3.86 9.49 1.59; Ru 3.86 6.78 1.58"}}, {"copies": 7, "per_nm²": 7.6, "each_further_copy_eV": {"rev-vdW-DF2": 0.37, "r²SCAN+rVV10": 0.38, "optB88-vdW": 0.35, "RPBE": 0.35, "range": "0.03 eV, 8% of their mean size (0.03 eV without RPBE)", "signs": "agree"}, "mean_of_all_copies_eV": {"rev-vdW-DF2": 0.5, "r²SCAN+rVV10": 0.52, "optB88-vdW": 0.46, "RPBE": 0.44}, "in_rev-vdW-DF2": {"copies_by_their_bonds": {"Ru to 4 Ru": 7}, "bonds_to_the_slab_Å": {"Ru–Ru": "2.52 to 2.53"}, "to_the_nearest_other_copy_Å": "2.71", "contacts_of_bonding_length_between_copies": {"Ru–Ru": 7}, "mean_bader_charge_e": -0.08, "work_function_eV": 4.43, "largest_move_of_a_slab_atom_Å": 0.11, "the_last_copy's_wavenumbers_cm-1": "124 158 200", "structure_Å": "Ru -1.00 5.42 1.59; Ru 3.88 4.07 1.59; Ru -1.00 2.71 1.59; Ru 3.88 1.36 1.59; Ru 8.76 0.00 1.59; Ru -1.00 8.13 1.59; Ru 3.88 6.78 1.59"}}, {"copies": 9, "per_nm²": 9.7, "each_further_copy_eV": {"rev-vdW-DF2": -0.38, "r²SCAN+rVV10": -0.38, "optB88-vdW": -0.35, "RPBE": -0.37, "range": "0.03 eV, 8% of their mean size (0.03 eV without RPBE)", "signs": "agree"}, "mean_of_all_copies_eV": {"rev-vdW-DF2": 0.3, "r²SCAN+rVV10": 0.32, "optB88-vdW": 0.28, "RPBE": 0.26}, "in_rev-vdW-DF2": {"copies_by_their_bonds": {"Ru to 4 Ru": 5, "Ru to 3 Ru": 4}, "bonds_to_the_slab_Å": {"Ru–Ru": "2.50 to 2.68"}, "to_the_nearest_other_copy_Å": "2.58 to 2.61", "contacts_of_bonding_length_between_copies": {"Ru–Ru": 17}, "mean_bader_charge_e": -0.05, "work_function_eV": 4.91, "largest_move_of_a_slab_atom_Å": 0.11, "the_last_copy_is_bonded": "Ru to 3 Ru", "the_last_copy's_wavenumbers_cm-1": "142 153 206", "structure_Å": "Ru 3.92 4.07 1.70; Ru 3.89 1.38 1.70; Ru 3.82 9.41 1.70; Ru -1.05 8.21 1.70; Ru 3.89 6.76 1.70; Ru 6.12 0.03 2.02; Ru -3.63 8.11 2.02; Ru 6.09 5.43 1.99; Ru 6.10 2.72 1.99"}}, {"copies": 11, "per_nm²": 11.9, "each_further_copy_eV": {"rev-vdW-DF2": -0.35, "r²SCAN+rVV10": -0.35, "optB88-vdW": -0.33, "RPBE": -0.3, "range": "0.05 eV, 15% of their mean size (0.02 eV without RPBE)", "signs": "agree"}, "mean_of_all_copies_eV": {"rev-vdW-DF2": 0.19, "r²SCAN+rVV10": 0.2, "optB88-vdW": 0.17, "RPBE": 0.16}, "in_rev-vdW-DF2": {"copies_by_their_bonds": {"Ru to 4 Ru": 6, "Ru to 3 Ru": 5}, "bonds_to_the_slab_Å": {"Ru–Ru": "2.50 to 2.70"}, "to_the_nearest_other_copy_Å": "2.59 to 2.63", "contacts_of_bonding_length_between_copies": {"Ru–Ru": 23}, "mean_bader_charge_e": -0.05, "work_function_eV": 4.99, "largest_move_of_a_slab_atom_Å": 0.11, "the_last_copy_is_bonded": "Ru to 3 Ru", "the_last_copy's_wavenumbers_cm-1": "127 157 187", "structure_Å": "Ru -3.67 8.14 2.02; Ru 3.87 1.41 1.72; Ru -1.02 5.36 1.72; Ru 1.22 1.38 2.01; Ru 6.09 2.74 2.03; Ru 3.90 9.49 1.74; Ru 3.90 6.78 1.74; Ru -1.05 2.68 1.74; Ru 3.83 4.10 1.74; Ru 6.09 5.41 2.01; Ru 1.21 4.04 2.04"}}, {"copies": 14, "per_nm²": 15.1, "each_further_copy_eV": {"rev-vdW-DF2": -0.79, "r²SCAN+rVV10": -0.83, "optB88-vdW": -0.74, "RPBE": -0.69, "range": "0.14 eV, 18% of their mean size (0.09 eV without RPBE)", "signs": "agree"}, "mean_of_all_copies_eV": {"rev-vdW-DF2": -0.02, "r²SCAN+rVV10": -0.02, "optB88-vdW": -0.02, "RPBE": -0.02}, "in_rev-vdW-DF2": {"copies_by_their_bonds": {"Ru to 4 Ru": 7, "Ru to 3 Ru": 7}, "bonds_to_the_slab_Å": {"Ru–Ru": "2.54 to 2.65"}, "to_the_nearest_other_copy_Å": "2.61", "contacts_of_bonding_length_between_copies": {"Ru–Ru": 35}, "mean_bader_charge_e": -0.04, "work_function_eV": 5.19, "largest_move_of_a_slab_atom_Å": 0.11, "the_last_copy_is_bonded": "Ru to 3 Ru", "the_last_copy's_wavenumbers_cm-1": "156 165 185", "structure_Å": "Ru 8.75 0.01 1.77; Ru -1.01 8.14 1.77; Ru 6.09 5.42 2.05; Ru 1.21 1.36 2.05; Ru -1.01 5.43 1.77; Ru 3.87 1.36 1.77; Ru 3.87 4.07 1.77; Ru -1.01 2.72 1.77; Ru 6.09 0.00 2.05; Ru 1.21 6.78 2.05; Ru 6.09 2.71 2.05; Ru 1.21 4.07 2.05; Ru 3.87 6.78 1.77; Ru -3.67 8.13 2.05"}}], "denser_layers": "With 15 copies PET-MAD's relaxations left no such layer: a copy rose out of contact with the slab (32 starts). DFT didn't try that count. So the last row is where the search ended, and a real layer may saturate before or after it.", "unevenness": "In rev-vdW-DF2 these counts lie above patches of a thinner and a denser layer: 4 (2.49 eV a cell), 7 (3.66 eV a cell), 9 (2.95 eV a cell), 11 (2.30 eV a cell). Either the copies gather into islands, or the cell or the search missed a lower arrangement.", "whether_the_methods_agree_on_further_copies": {"margin_eV": 0.05, "on_each_member's_sign": {"agree": 6, "disagree": 0}, "on_each_pair's_order": {"agree": 14, "disagree": 0, "too_close_to_tell": 1}}, "run_times": ["a search for a fragment's layers with the learned potential PET-MAD (77 atoms): 1,153 s on 16 vCPUs (Intel Xeon).", "anneals by molecular dynamics, and relaxations with a learned potential, and not DFT, 6 runs (57 to 70 atoms): 81 to 160 s each on one shared H100.", "relaxations with a learned potential, and not DFT, 6 runs (57 to 70 atoms): 1 s each on one shared H100.", "rev-vdW-DF2 relaxation of a slab in our DFT code, 22 runs (56 to 70 atoms): 27 to 278 s each on 16 vCPUs (AMD EPYC, Intel Xeon).", "rev-vdW-DF2 single point on a slab in our DFT code, with a search for lower electronic states, 8 runs (56 to 70 atoms): 19 to 1,117 s each on 16 vCPUs (AMD EPYC, Intel Xeon).", "r²SCAN+rVV10 single point on a slab in our DFT code, with a search for lower electronic states, 7 runs (56 to 70 atoms): 123 to 1,016 s each on 16 vCPUs (AMD EPYC, Intel Xeon).", "optB88-vdW single point on a slab in our DFT code, with a search for lower electronic states, 7 runs (56 to 70 atoms): 37 to 110 s each on 16 vCPUs (AMD EPYC, Intel Xeon).", "RPBE single point on a slab in our DFT code, with a search for lower electronic states, 7 runs (56 to 70 atoms): 26 to 86 s each on 16 vCPUs (AMD EPYC, Intel Xeon).", "rev-vdW-DF2 force constants of an adsorbate by finite differences in our DFT code, 6 runs (57 to 70 atoms): 61 to 212 s each on 16 vCPUs (AMD EPYC, Intel Xeon)."]}